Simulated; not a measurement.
{"formula": "SrGa2O4", "space_group": "I-42d", "property": "spin–orbit splittings at the band edges", "method": {"name": "r²SCAN with spin–orbit coupling", "program": "dft", "known_error": "In our tests on 11 semiconductors with no atom heavier than tellurium, r²SCAN's split-off energies were typically 5% under the measured ones (in Carrier and Wei, arXiv:cond-mat/0403409), while its gaps are usually too narrow, and its spin splittings have had only one test against measurement (Sakano et al., arXiv:1205.3005)."}, "notes": ["The bands, and so the gap, were made self-consistent with spin–orbit coupling, with no atom moved.", "Coordinates of k are in the reciprocal axes of the conventional cell.", "The remaining notes are on the crystal's structure and ground state.", "The gap in r²SCAN is typically 20 to 30% too narrow, by our tests."], "caution": "The crystal's structure or ground state is in some doubt; see the notes after the results.", "values": {"r²SCAN_gap_without_the_coupling_eV": 3.51, "r²SCAN_gap_with_the_coupling_eV": 3.51, "valence_top_at": "zone-boundary point k = (1, 0, 0)", "conduction_bottom_at": "Γ", "valence_spin_splitting_meV": 0, "conduction_spin_splitting_meV": 0, "conduction_spin_splitting_coefficient_α_eV_Å": "under 0.05"}, "measured": ["Measured on SrGa2O4 (phase not stated): optical gap 4.7 eV (optical absorption)."], "structure": {"cell": {"a": 7.731, "c": 6.269}, "sites": [["Sr", "4a", 0, 0, 0], ["Ga", "8d", 0.4302, 0.25, 0.125], ["O", "16e", 0.0533, 0.7077, 0.8785]], "relaxed_in": "r²SCAN", "starting_structure": "a calculated one from the Alexandria database"}, "ground_state": {"method": "r²SCAN", "program": "dft", "energy_above_hull_meV_per_atom": 97, "magnetic_order": "none"}, "notes_on_the_results": {"notes": ["Without the coupling, neither edge is a threefold level that lies clear of the other bands, so no split-off energy is given.", "Spins at the valence edge: the band's two branches lie within 1 meV of each other. At the zone-boundary point k = (1, 0, 0) the level is fourfold, or nearly, so no one linear coefficient describes it.", "Spins at the conduction edge: the band's two branches lie within 1 meV of each other. Near Γ they have no splitting that is linear in k, or one with a coefficient under 0.05 eV Å.", "The remaining notes are on the crystal's structure and ground state.", "The crystal lies 97 meV per atom above another structure of this formula, one from the Materials Project in space group P2_1/c."]}, "run_times": {"this_property": ["r²SCAN+SOC single point with band energies (14 atoms, 45 k-points, with a search for the band edges over many further k-points): 32 s on 16 vCPUs (AMD EPYC)."]}}